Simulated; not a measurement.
{"material": "amorphous Sc₀.₈Y₀.₂O₁.₅ on Si", "family": "amorphous insulators on silicon, germanium and other cubic channels", "design": {"channel": "Si", "host": "Sc", "guest": "Y", "share": 0.2, "nitrogen": 0}, "what": "one cell of amorphous Sc₀.₈Y₀.₂O₁.₅", "formula": "Sc32Y8O60", "method": "Quenched from the melt with the learned potential PET-MAD, which also gave the vibrations, and relaxed with its cell in r²SCAN (our DFT code). The gap with vibrations is from one snapshot, so its difference from the gap at rest is noisy. A gap is at Γ. It passes over one filled level for every 20 anions, and up to as many empty ones that are spread over fewer than ten atoms. Our DFT code is version 0.2.0, and VASP is version 6.6.1, in our patched build r10. PET-MAD gives forces in two ways, as the gradient of its energy and by a quicker direct prediction, which needn't agree with it. This cell was quenched with the gradient, and the glasses in the method's own check against measurements with the direct forces. The optical permittivity is from r²SCAN in VASP.", "check_against_measurements": {"summary": "This method failed its check, against internal photoemission from one group on 12 channels and photoemission from seven groups on silicon. Between channels, a change in the insulator's conduction edge over the channel's valence edge was 0.68 eV off (root mean square), where 0.5 was allowed and predicting no change gives 0.70. A change of insulator was 0.69 eV off for electrons, against 0.64, and 0.87 for holes, against 0.92. Without silica, both were about twice as far off as predicting no change. Against internal photoemission, the conduction edges of insulators other than silica lay 0.5 eV too low on silicon, on average, and 0.5 eV too high on germanium. Barriers for holes were 0.7 eV too high on average, and Al₂O₃'s and HfO₂'s on silicon 0.9 to 2.3 eV too high. Nine of the alloy channels weren't compared, SiGe among them. The channel's gap, which the barrier for electrons subtracts, is unchecked, as are the density, the permittivity and the bonds.", "properties": {}}, "caveats": ["By our own rule, a cell is partly crystallised if its cations' strongest Bragg peak is over half a perfect crystal's. Glassy ones have 0.15 to 0.4 of it, and some lie between.", "The hybrid's gaps of these glasses can miss those of real films by about 2 eV either way. Silica's is 9.9 eV against a measured 8.9 (Afanas'ev and Stesmans, 2000)."], "quench_ps": 14.1, "partly_crystallised": false, "density_g_cm3": 3.97, "optical_permittivity_zz": 4.034, "gap_ev": {"r2scan": 4.331, "hse06": 5.519, "dielectric_dependent_pbe0": 6.257, "dielectric_dependent_pbe0_with_vibrations": 6.083}, "cations": {"Sc": {"anions_around": 5.75, "median_bond_angstrom": 2.096}, "Y": {"anions_around": 6.375, "median_bond_angstrom": 2.283}}, "largest_force_left_ev_angstrom": 0.036, "structure_from_learned_potential": {"lattice_angstrom": [[10.925, 0.0, 0.0], [0.0, 10.925, 0.0], [0.0, 0.0, 10.925]], "sites_fractional": [["Y", 0.0908, 0.5575, 0.8421], ["Y", 0.7482, 0.5569, 0.9964], ["O", 0.0635, 0.6868, 0.9972], ["Sc", 0.1566, 0.0555, 0.9603], ["Sc", 0.0179, 0.2088, 0.4796], ["O", 0.1766, 0.4291, 0.156], ["Sc", 0.4682, 0.2236, 0.7238], ["Sc", 0.8069, 0.2329, 0.1933], ["O", 0.8145, 0.1704, 0.7575], ["O", 0.1276, 0.1302, 0.6146], ["Sc", 0.823, 0.9218, 0.5032], ["O", 0.8458, 0.8383, 0.1368], ["Y", 0.2067, 0.7828, 0.1103], ["Sc", 0.3994, 0.6965, 0.8119], ["O", 0.8764, 0.5795, 0.4225], ["O", 0.2175, 0.8829, 0.553], ["O", 0.0761, 0.6573, 0.239], ["Y", 0.2229, 0.5368, 0.3229], ["O", 0.4066, 0.8811, 0.7706], ["O", 0.9917, 0.8928, 0.3592], ["Sc", 0.1112, 0.7476, 0.6191], ["Sc", 0.2602, 0.9973, 0.6927], ["Y", 0.5331, 0.9381, 0.6139], ["O", 0.9707, 0.1528, 0.2875], ["O", 0.6122, 0.9475, 0.9935], ["O", 0.3402, 0.6667, 0.2278], ["O", 0.5569, 0.5996, 0.9193], ["O", 0.397, 0.0938, 0.5818], ["Sc", 0.7551, 0.2214, 0.5865], ["O", 0.8654, 0.943, 0.8523], ["Sc", 0.294, 0.5086, 0.6093], ["O", 0.6846, 0.3841, 0.148], ["Sc", 0.8271, 0.7273, 0.7201], ["O", 0.4704, 0.342, 0.8687], ["Sc", 0.6628, 0.8887, 0.1579], ["Sc", 0.312, 0.3364, 0.0275], ["Sc", 0.7243, 0.0501, 0.8845], ["Y", 0.6497, 0.665, 0.4976], ["O", 0.9785, 0.6253, 0.6809], ["Sc", 0.4485, 0.0101, 0.9252], ["O", 0.2099, 0.1393, 0.3588], ["O", 0.5644, 0.736, 0.1744], ["Sc", 0.8714, 0.2906, 0.8906], ["Sc", 0.7881, 0.4633, 0.3069], ["Sc", 0.44, 0.8029, 0.3083], ["Sc", 0.5211, 0.3876, 0.299], ["O", 0.0554, 0.9481, 0.0777], ["O", 0.3324, 0.3252, 0.6365], ["O", 0.4461, 0.427, 0.1262], ["O", 0.5203, 0.9682, 0.2634], ["O", 0.756, 0.8021, 0.378], ["O", 0.7101, 0.273, 0.3532], ["O", 0.3298, 0.6882, 0.9796], ["O", 0.3066, 0.9575, 0.0339], ["O", 0.4901, 0.7873, 0.4788], ["O", 0.0321, 0.1787, 0.8719], ["O", 0.9512, 0.8588, 0.6257], ["Sc", 0.161, 0.9617, 0.4054], ["Sc", 0.9036, 0.7192, 0.2967], ["O", 0.3703, 0.4273, 0.4156], ["O", 0.7055, 0.8337, 0.6244], ["Sc", 0.6161, 0.1075, 0.3481], ["O", 0.3068, 0.1249, 0.8327], ["O", 0.1187, 0.4352, 0.6714], ["O", 0.1218, 0.9476, 0.8063], ["O", 0.9429, 0.4563, 0.9528], ["Y", 0.3519, 0.0786, 0.1997], ["Y", 0.1763, 0.273, 0.7606], ["O", 0.8988, 0.3337, 0.5458], ["O", 0.9365, 0.3676, 0.2034], ["O", 0.4517, 0.5726, 0.6781], ["O", 0.8986, 0.0868, 0.5464], ["O", 0.5687, 0.0752, 0.7856], ["O", 0.7129, 0.3941, 0.8842], ["O", 0.8303, 0.7015, 0.8968], ["O", 0.2738, 0.8999, 0.2814], ["O", 0.1615, 0.6086, 0.5014], ["O", 0.6059, 0.3156, 0.6445], ["Sc", 0.4589, 0.6151, 0.0825], ["Sc", 0.0132, 0.5236, 0.1177], ["O", 0.4583, 0.21, 0.3327], ["O", 0.842, 0.5889, 0.1753], ["O", 0.7531, 0.0515, 0.2294], ["O", 0.6238, 0.5202, 0.363], ["Sc", 0.5927, 0.4735, 0.7559], ["O", 0.6658, 0.0572, 0.5113], ["Sc", 0.9334, 0.9863, 0.215], ["Sc", 0.5879, 0.3046, 0.0064], ["Sc", 0.3289, 0.2418, 0.4691], ["Sc", 0.9993, 0.492, 0.5411], ["O", 0.2148, 0.4103, 0.9013], ["O", 0.111, 0.3632, 0.4078], ["O", 0.7145, 0.5866, 0.6717], ["O", 0.2316, 0.6614, 0.7338], ["Sc", 0.1039, 0.2757, 0.2352], ["O", 0.2076, 0.1914, 0.0974], ["O", 0.4665, 0.1684, 0.0499], ["Sc", 0.9705, 0.0362, 0.7253], ["Sc", 0.9384, 0.8254, 0.9762], ["O", 0.7692, 0.1881, 0.0095]]}, "structure_after_r2scan": {"lattice_angstrom": [[10.938, 0.113, 0.15], [0.113, 10.906, -0.147], [0.15, -0.147, 10.91]], "sites_fractional": [["Y", 0.0797, 0.558, 0.8367], ["Y", 0.7499, 0.5572, 0.9983], ["O", 0.067, 0.684, 0.9997], ["Sc", 0.1581, 0.0547, 0.9606], ["Sc", 0.0206, 0.2115, 0.4804], ["O", 0.1775, 0.4256, 0.1566], ["Sc", 0.4678, 0.2277, 0.7275], ["Sc", 0.8041, 0.2308, 0.1913], ["O", 0.817, 0.1654, 0.7579], ["O", 0.1298, 0.1287, 0.6149], ["Sc", 0.8268, 0.9247, 0.5029], ["O", 0.8478, 0.8355, 0.1367], ["Y", 0.2066, 0.7829, 0.1144], ["Sc", 0.3919, 0.699, 0.8099], ["O", 0.8702, 0.5812, 0.423], ["O", 0.22, 0.8818, 0.5495], ["O", 0.0771, 0.6537, 0.2389], ["Y", 0.2244, 0.5354, 0.3213], ["O", 0.4068, 0.8825, 0.7671], ["O", 0.9936, 0.892, 0.3574], ["Sc", 0.1137, 0.7493, 0.6192], ["Sc", 0.2632, 0.9966, 0.6901], ["Y", 0.537, 0.9407, 0.6128], ["O", 0.9681, 0.1525, 0.2888], ["O", 0.6131, 0.9445, 0.9898], ["O", 0.3411, 0.6674, 0.2303], ["O", 0.561, 0.5969, 0.9205], ["O", 0.4001, 0.0946, 0.5807], ["Sc", 0.7576, 0.2202, 0.5896], ["O", 0.8656, 0.9351, 0.849], ["Sc", 0.2959, 0.5054, 0.6069], ["O", 0.6827, 0.3867, 0.1491], ["Sc", 0.8274, 0.7363, 0.7245], ["O", 0.4641, 0.3439, 0.8754], ["Sc", 0.6629, 0.8875, 0.1535], ["Sc", 0.3098, 0.3364, 0.0243], ["Sc", 0.7236, 0.0474, 0.882], ["Y", 0.6591, 0.6677, 0.4984], ["O", 0.9775, 0.6307, 0.6776], ["Sc", 0.4492, 0.0112, 0.9237], ["O", 0.2066, 0.1434, 0.3633], ["O", 0.5676, 0.7335, 0.1706], ["Sc", 0.869, 0.2869, 0.8929], ["Sc", 0.7867, 0.4643, 0.3043], ["Sc", 0.4422, 0.8027, 0.3097], ["Sc", 0.5229, 0.3874, 0.3], ["O", 0.0554, 0.9473, 0.0763], ["O", 0.3317, 0.324, 0.6411], ["O", 0.4444, 0.425, 0.128], ["O", 0.5209, 0.9673, 0.2641], ["O", 0.7576, 0.8072, 0.3778], ["O", 0.704, 0.275, 0.3493], ["O", 0.3323, 0.6897, 0.9821], ["O", 0.3075, 0.9568, 0.0325], ["O", 0.4967, 0.7894, 0.4782], ["O", 0.0306, 0.1747, 0.8737], ["O", 0.9544, 0.8619, 0.6226], ["Sc", 0.1582, 0.9645, 0.4086], ["Sc", 0.9047, 0.7179, 0.2958], ["O", 0.3658, 0.4269, 0.4228], ["O", 0.7097, 0.8398, 0.6258], ["Sc", 0.6156, 0.1068, 0.3496], ["O", 0.3046, 0.1264, 0.8347], ["O", 0.1138, 0.4313, 0.6682], ["O", 0.1248, 0.9447, 0.8028], ["O", 0.9396, 0.4542, 0.9503], ["Y", 0.3522, 0.0789, 0.1992], ["Y", 0.1725, 0.2738, 0.7632], ["O", 0.8959, 0.3357, 0.5483], ["O", 0.9347, 0.3631, 0.1949], ["O", 0.4496, 0.5689, 0.6816], ["O", 0.9053, 0.088, 0.5438], ["O", 0.5687, 0.0769, 0.7854], ["O", 0.7107, 0.3915, 0.8852], ["O", 0.8397, 0.6955, 0.8985], ["O", 0.275, 0.9036, 0.2817], ["O", 0.1618, 0.6068, 0.5018], ["O", 0.607, 0.3159, 0.6494], ["Sc", 0.4592, 0.6132, 0.0816], ["Sc", 0.0175, 0.5199, 0.113], ["O", 0.4579, 0.2101, 0.3321], ["O", 0.8442, 0.587, 0.1756], ["O", 0.7522, 0.0511, 0.2263], ["O", 0.6209, 0.5223, 0.3654], ["Sc", 0.5956, 0.4796, 0.7589], ["O", 0.6713, 0.0599, 0.5111], ["Sc", 0.933, 0.9846, 0.217], ["Sc", 0.5843, 0.3075, 0.0082], ["Sc", 0.3308, 0.2378, 0.4724], ["Sc", 0.9975, 0.4931, 0.538], ["O", 0.2057, 0.4126, 0.9044], ["O", 0.0999, 0.3702, 0.4033], ["O", 0.7141, 0.5948, 0.6766], ["O", 0.2278, 0.6613, 0.7353], ["Sc", 0.0989, 0.2756, 0.2338], ["O", 0.2076, 0.1897, 0.0963], ["O", 0.4663, 0.167, 0.0482], ["Sc", 0.9736, 0.0347, 0.7242], ["Sc", 0.9423, 0.8236, 0.9764], ["O", 0.7644, 0.186, 0.0085]]}, "run_times": ["r²SCAN and HSE06 on the channel's crystal in our DFT code (8 atoms): 26 s on 16 vCPUs (Intel Xeon).", "melt and quench of the insulator on the channel with PET-MAD, 10 runs (219 atoms): 789 to 1,139 s each on 16 vCPUs (AMD EPYC).", "r²SCAN relaxation of the stack in our DFT code, 10 runs (219 atoms): 99 to 180 s each on 16 vCPUs (AMD EPYC, Intel Xeon).", "melt, quench and vibrations of the glass with PET-MAD, on its energy's gradient, 6 runs (100 atoms): 3,482 to 4,461 s each on 4 vCPUs (AMD EPYC).", "r²SCAN relaxation of the glass in our DFT code, 6 runs (100 atoms): 92 to 617 s each on 16 vCPUs (AMD EPYC, Intel Xeon).", "levels of the glass in our DFT code, once with HSE06 and twice with dielectric-dependent PBE0, 6 runs (100 atoms): 216 to 330 s each on 16 vCPUs (AMD EPYC, Intel Xeon)."]}